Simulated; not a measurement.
{"what": "Modifying a surface, as before an etch: OH replaced by F, on Ge(100)-(2×1), with one OH and one H on each dimer, and every OH on the same side of the row", "coverage": "4 exchanges in the cell, which is 3.1 per nm², or 1/2 for each (1×1) cell of the unreconstructed face", "series": "The coverage changes, through 1, 2, 3 and 4 in the cell.", "method": "Plane-wave PAW DFT in our DFT code, with a smooth cutoff centred on 570 eV, a Γ-centred 3×3 mesh, a dipole correction, and Gaussian smearing of 0.02 eV, extrapolated to zero. Slabs and gases were relaxed in r²SCAN+rVV10. RPBE, rev-vdW-DF2 and HSE06 are single points on the r²SCAN+rVV10 structures and lattice, and of those only rev-vdW-DF2 has dispersion. The cell keeps the untreated lattice, so a modified layer can be strained. Energies have no zero-point, thermal or spin–orbit terms, and none is a barrier. Each slab's energy had a search for lower electronic states, spin-polarised ones included (a lighter one in HSE06). Each gas is the lowest of a few shapes, in each functional's own lowest spin, which needn't be the measured ground state.", "starting_surface": "Ge₅₆H₂₄O₄, over 128.0 Å². The slab was cut from the bulk crystal, with 7 atomic layers and an H-capped back. The lowest 2 layers and their H are held. The best arrangements from annealing with the learned potential PET-MAD-S were at most 0.01 eV lower in DFT.", "search": "Basin hopping with short anneals, on the learned potentials PET-MAD-XS and PET-MAD-S (1.6), which have no spin, tried 8,302 structures, with the added atoms on the surface, in its bonds and beneath it. The lowest structures on like materials, from other starting surfaces and with other added elements were also tried here, first on a learned potential. The surface's own atoms could move, but none was added or lost beyond the exchange, which fixes only the net composition. A structure didn't count if a molecule had come off (but for a hydride that hydrogen bonds hold), if two like added atoms had bonded, if one lay among the held atoms, or if it stood over 6 Å above the starting top. Nor did one in which another OH had come apart, though that can be downhill by itself. DFT calculated 16 of them and relaxed 6, with PET-MAD-S choosing the optimiser's steps. The lowest in this cell needn't be the real surface's form, nor one that it can reach.", "known_errors": "This kind's check against measurements passed for structures, and missed for energies and levels. In r²SCAN+rVV10, 25 bond lengths of adatoms on metals, Si and Ge were off by a mean 1.3% (0.03 Å), and the commonest site was right in all 30 layers, though for I on Ni(100) the lowest structure was a rebuilt one, and not the measured overlayer. It overbound H, O, Cl and I on metals by a mean 12% of the bond to the free atom (0.41 eV in 14 cases, against a mark of 8%), and by 28% in the four with a halogen. On those 14, rev-vdW-DF2 erred by 12% and RPBE by 5%. They take the lowest calculated coverage, which can be below the measured one. In r²SCAN+rVV10, eight changes of a work function, ionisation energy or electron affinity were off by a mean 38% (0.51 eV, against a mark of 25%), and 11 of 12 measured signs were right. The largest error was 87% (2.6 eV), for O on diamond, where the search found a rebuilt layer that the real surface needn't have. No binding energy was checked on a semiconductor. Against nine measured enthalpies of reactions among main-group gases, the bare electronic energies were off by a mean 2% (0.16 eV) in r²SCAN+rVV10, 8% in RPBE, 5% in rev-vdW-DF2 and 2% in HSE06. Against four of tungsten's fluorides, which also lack spin–orbit coupling, r²SCAN+rVV10 overbound by a mean 7% (0.9 eV). Removal energies haven't been checked against measurements, and aren't etch rates. They can jump by several eV between coverages, with how well the hole heals. Of about 1,600 whose remaining atoms another calculation also reached, a fifth were over 10% lower with the rest in its lowest known form. RPBE's removal energies can be far below the others'. In one test each on Si, TiN and HfO₂, relaxing the slabs in RPBE at its own volume raised them by 1, 5 and 19% (up to 0.65 eV), which closed under a fifth of that difference. A second search, twice as hard and from another seed, ended over 0.05 eV a cell above or below the first in 3 of 78 plain overlayers, and in 33 of 76 rebuilt layers. Those 33 differed by a median 3% of the mean reaction energy (0.04 eV), and four by over 10%. On the same structures and one k-point, VASP differed from our DFT code by a mean 0.7% in both 173 reaction energies (0.01 eV) and 100 removal energies (0.03 eV).", "lowest_structure_in_r²SCAN+rVV10": "The added atoms lie on the surface, and break none of its back bonds.", "reaction_energies_eV (negative is downhill)": [{"reaction": "OH(surface) + HF(g) → F(surface) + H₂O(g)", "mean_from_the_starting_surface": {"r²SCAN+rVV10": -0.29, "RPBE": -0.33, "rev-vdW-DF2": -0.27, "HSE06": -0.3}, "methods_on_its_sign": "they agree", "mean_from_3_to_4_in_the_cell": {"r²SCAN+rVV10": -0.32, "RPBE": -0.36, "rev-vdW-DF2": -0.3, "HSE06": -0.32}}, {"reaction": "OH(surface) + 1/2 F₂(g) → F(surface) + 1/2 O₂(g) + 1/2 H₂(g)", "mean_from_the_starting_surface": {"r²SCAN+rVV10": -0.62, "RPBE": -0.66, "rev-vdW-DF2": -0.56, "HSE06": -0.59}, "methods_on_its_sign": "they agree"}], "taking_off_an_atom": {"about": "The energy to take one atom of the surface into the gas, alone or with ligands from within 5 Å. PET-MAD-S ranked up to 12 unlike atoms that have enough within that reach, mostly with only their own and the nearest others, and DFT relaxed what the easiest of those left behind. That had no further search, so each value is an upper bound on its reaction's energy in this cell. A lone atom was taken from a modified site. Bonds and moves are net changes, since a like atom can drop into the hole. Only these products were tried.", "from_this_surface": [{"leaves_as": "GeF(g)", "its_unpaired_electrons_in_r²SCAN+rVV10": 1, "energy_eV": {"r²SCAN+rVV10": 4.97, "RPBE": 3.63, "rev-vdW-DF2": 4.19, "HSE06": 4.78}, "methods_on_the_sign": "they agree", "bonds_cut": {"Ge–Ge": 3}, "its_ligands": "It had 1 of its 1 ligand already. For this product no atom was tried with its neighbours' ligands, which could cost less.", "atoms_tried": 1, "largest_move_of_the_rest_Å": 1.49}, {"leaves_as": "GeF₂(g)", "its_unpaired_electrons_in_r²SCAN+rVV10": 0, "energy_eV": {"r²SCAN+rVV10": 3.85, "RPBE": 2.58, "rev-vdW-DF2": 3.01, "HSE06": 3.61}, "methods_on_the_sign": "they agree", "bonds_cut": {"Ge–Ge": 3, "Ge–H": 1, "Ge–F": 2}, "net_bonds_gained_by_the_rest": {"Ge–H": 1}, "its_ligands": "It had none of its 2 ligands, and took 2 from other atoms.", "atoms_tried": 1, "largest_move_of_the_rest_Å": 2.04, "doubts": ["Some of these results are doubtful; see the notes after them."], "notes_on_the_results": {"doubts": ["In rev-vdW-DF2 the program warned of: uncompensated moments."]}}], "from_the_starting_surface": [{"leaves_as": "GeH(g)", "its_unpaired_electrons_in_r²SCAN+rVV10": 1, "energy_eV": {"r²SCAN+rVV10": 5.63, "RPBE": 4.4, "rev-vdW-DF2": 4.88, "HSE06": 5.51}, "methods_on_the_sign": "they agree", "bonds_cut": {"Ge–Ge": 3}, "its_ligands": "It had 1 of its 1 ligand already. For this product no atom was tried with its neighbours' ligands, which could cost less.", "atoms_tried": 2, "largest_move_of_the_rest_Å": 1.67}]}, "the_modified_layer": {"about": "All in r²SCAN+rVV10, as means over each group. For the surface's own atoms, two numbers are the values before and after the modification. Bonds are judged by distance. A back bond joins two of the starting surface's atoms, other than H and terminal groups, and counts as broken once it's 25% longer or another atom has gone into it. ICOHP (more negative for a stronger covalent bond, and not a bond energy) and the bond order ICOBI come from our DFT code's own, still provisional projection, and compare only between bonds of the same elements. Bader's charges are left out where their basins are in doubt. Löwdin's depend on the projection, and show only trends.", "added_atoms": [{"atoms": "4 F, bonded to 1 Ge", "height_over_those_Å": 1.64, "Bader_charge_e": -0.71, "Löwdin_charge_e": -0.47, "F–Ge": {"length_Å": 1.752, "ICOHP_eV": -6.8, "ICOBI": 0.67}}], "lowest_and_highest_added_atom_over_the_starting_top_Å": [-0.55, -0.55], "mean_distance_to_the_nearest_like_added_atom_Å": {"F": 5.44}, "the_surface's_atoms": [{"atoms": "4 Ge, bonded to 1 F of the added atoms", "rise_Å": -0.07, "Bader_charge_e": [0.48, 0.68], "change_of_Löwdin_charge_e": 0.31, "back_bonds_an_atom": {"before": 3.0, "kept": 3.0}, "kept_back_bonds": {"to": "Ge", "length_Å": [2.469, 2.467], "ICOHP_eV": [-5.08, -5.14], "ICOBI": [0.865, 0.856]}}], "broken_back_bonds_in_the_cell": 0}, "levels_eV": {"about": "The edges are the highest filled and lowest empty levels on the mesh, from the vacuum over the top face. The whole slab's are often states of its untreated back, so the upper half's take only levels with a third or more of their weight above about the starting slab's middle, and can jump by 1 eV or more as a level crosses that share. They are a thin slab's, which may be surface states, and aren't the bulk's ionisation energy or electron affinity.", "edges": {"r²SCAN+rVV10": {"before": {"whole_slab": [-5.06, -3.68], "upper_half": [-5.06, -3.68]}, "after": {"whole_slab": [-6.07, -4.67], "upper_half": [-6.07, -4.67]}}, "HSE06": {"before": {"whole_slab": [-5.29, -3.54], "upper_half": [-5.29, -3.54]}, "after": {"whole_slab": [-6.3, -4.53], "upper_half": [-6.3, -4.53]}}}, "rise_of_the_vacuum_level_over_the_held_atoms'_potential": {"r²SCAN+rVV10": 1.02, "RPBE": 0.98, "rev-vdW-DF2": 0.98, "HSE06": 1.03}}, "other_structures": {"others_that_r²SCAN+rVV10_relaxed_to_within_0.01_to_0.2_eV_a_cell": 3}, "structure": {"about": "Relaxed in r²SCAN+rVV10, in Cartesian Å, and without its 56 deepest atoms.", "cell": [[11.313, 0.0, 0.0], [0.0, 11.313, 0.0], [0.0, 0.0, 31.0]], "added": ["F 0.11 11.21 12.83", "F 5.76 5.55 12.83", "F 5.55 0.11 12.83", "F 11.21 5.77 12.83"], "others": ["H 8.63 8.34 12.74", "H 2.97 2.68 12.74", "H 8.34 2.98 12.74", "H 2.68 8.63 12.74", "Ge 8.99 7.98 11.29", "Ge 3.34 2.32 11.29", "Ge 7.98 3.34 11.29", "Ge 2.32 8.99 11.29", "Ge 0.55 10.76 11.20", "Ge 6.21 5.11 11.20", "Ge 5.11 0.55 11.20", "Ge 10.76 6.21 11.20", "Ge 9.95 9.81 10.00", "Ge 4.29 4.16 10.00", "Ge 4.16 9.95 10.00", "Ge 9.81 4.30 10.00", "Ge 7.16 7.02 10.00", "Ge 1.50 1.36 10.00", "Ge 7.02 1.50 10.00", "Ge 1.36 7.16 10.00"]}, "run_times": ["r²SCAN+rVV10 relaxation of the starting surface in our DFT code, with other functionals' single points (84 atoms): 791 s on 16 vCPUs (AMD EPYC).", "r²SCAN+rVV10 relaxations of a gas in our DFT code, with other functionals' single points, 8 runs (2 to 3 atoms): 29 to 1,851 s each on 8 vCPUs (AMD EPYC).", "r²SCAN+rVV10 relaxations with the treatment undone, in our DFT code (84 atoms): 999 s on 16 vCPUs (AMD EPYC 9755).", "r²SCAN+rVV10 relaxations of the surfaces that products leave behind, in our DFT code, with other functionals' single points, 2 runs (77 to 82 atoms): 9,849 to 23,811 s each on 16 vCPUs (Intel Xeon).", "HSE06 single points in our DFT code, from r²SCAN+rVV10's states, 2 runs (80 to 84 atoms): 111 to 144 s each on one H100.", "basin hopping on the learned potentials PET-MAD-XS and PET-MAD-S (1.6), 2 runs (80 atoms): 683 to 775 s each on 16 vCPUs (Intel Xeon).", "r²SCAN+rVV10 relaxations of a coverage's candidates in our DFT code, with other functionals' single points (80 atoms): 5,995 s on 16 vCPUs (Intel Xeon).", "relaxations with a learned potential, and not DFT, 2 runs (80 atoms): 1 s each on one shared H100."]}